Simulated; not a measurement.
{"formula": "Ba2Pd3AuIn4", "space_group": "P-4m2", "property": "phonon-limited electrical resistivity", "method": {"name": "An attempt at harmonic phonons and their coupling to the electrons by linear response in r²SCAN, without spin–orbit coupling", "program": "dft", "known_error": "In our tests, several metals that have been made had an imaginary phonon in PBEsol, and of the 48 that didn't, three had one in r²SCAN."}, "structure": {"cell": {"a": 4.898, "c": 10.495}, "sites": [["Ba", "2g", 0, 0.5, 0.2397], ["Pd", "1a", 0, 0, 0], ["Pd", "2g", 0, 0.5, 0.6201], ["Au", "1b", 0.5, 0.5, 0], ["In", "1c", 0.5, 0.5, 0.5], ["In", "1d", 0, 0, 0.5], ["In", "2g", 0, 0.5, 0.8777]], "relaxed_in": "r²SCAN", "starting_structure": "a calculated one from the Alexandria database"}, "values": {"resistivity_300K_microohm_cm": null}, "ground_state": {"method": "r²SCAN", "program": "dft", "energy_above_hull_meV_per_atom": 22, "magnetic_order": "none"}, "notes_on_the_results": {"notes": ["No value is given. In r²SCAN it has an imaginary harmonic phonon, of 3.1i meV at Γ. The crystal may distort, or be held by its atoms' own motion, or the functional may be wrong. A mode this small can also come from too few k-points. Over the two modes of that frequency, In has 39% of the atoms' mean square displacement, Pd 36% and Au 21%. That displacement is 100% in the plane of a and b. Of the mean square motion between In and its nearest neighbours (Pd and Au), 1% is along the bonds and the rest across them. Spin–orbit coupling is left out, which may matter with Au."]}, "run_times": {"this_property": ["r²SCAN single point, 2 runs (10 atoms): 15 s (75 k-points) and 47 s (384 k-points) on 4 vCPUs (Intel Xeon).", "r²SCAN relaxation (10 atoms, 144 k-points, 6 steps): 50 s on 4 vCPUs (Intel Xeon).", "r²SCAN DFPT electron–phonon coupling with its ground state, Boltzmann resistivity and Eliashberg equations, stopped early after an imaginary phonon (10 atoms, 64 k-points, 8-point q-mesh): 2.9 min on 60 vCPUs (Intel Xeon).", "Together these used 3.0 vCPU-hours."]}}